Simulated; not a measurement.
{"formula": "Ba2GaBiP", "space_group": "P2_1/m", "property": "electric field gradients and quadrupole couplings", "method": {"name": "r²SCAN+rVV10", "program": "dft", "known_error": "In our tests on 74 crystals, 83 quadrupole couplings of various elements lay typically 10% from the measured ones, and within 25% four times in five, though small ones can be far off."}, "notes": ["The gradients are for atoms at rest. Vzz is the tensor's principal value of largest size. A coupling is the size of eQVzz/h, for the isotope's tabulated quadrupole moment Q (Stone, IAEA, INDC(NDS)-0833, 2021, and for Bi arXiv:2503.19488). A site's number counts its element's sites in the structure's order. The gradients are calculated with harder PAW data than usual, which can change the gradients at elements other than Bi by about a tenth.", "Spin–orbit coupling is left out, which can move the gradients at and beside Bi. In our tests it moved some heavy elements' by next to nothing, and Bi's in Bi₂Se₃ by over half."], "caution": "Some of these results are doubtful; see the notes after them.", "values": {"sites": {"Ba1": {"Vzz_1e21_V_per_m2": 9.38, "asymmetry": 0.17, "isotope": "137Ba", "quadrupole_coupling_size_MHz": 53.5, "highest_NQR_line_MHz": 26.9}, "Ba2": {"Vzz_1e21_V_per_m2": 3.7, "asymmetry": 0.37, "isotope": "137Ba", "quadrupole_coupling_size_MHz": 21.1, "highest_NQR_line_MHz": 10.8}, "Ga": {"Vzz_1e21_V_per_m2": -8.63, "asymmetry": 0.15, "isotope": "69Ga", "quadrupole_coupling_size_MHz": 35.7, "highest_NQR_line_MHz": 17.9}, "Bi": {"Vzz_1e21_V_per_m2": 46.9, "asymmetry": 0.99, "isotope": "209Bi", "quadrupole_coupling_size_MHz": 479, "highest_NQR_line_MHz": 73.1}, "P": {"Vzz_1e21_V_per_m2": 4.57, "asymmetry": 0.91}}}, "structure": {"cell": {"a": 7.647, "b": 4.647, "c": 10.226, "beta": 107.79}, "sites": [["Ba", "2e", 0.2127, 0.25, 0.395], ["Ba", "2e", 0.2436, 0.25, 0.9801], ["Ga", "2e", 0.5223, 0.25, 0.7229], ["Bi", "2e", 0.6864, 0.25, 0.2963], ["P", "2e", 0.83, 0.25, 0.8309]], "relaxed_in": "r²SCAN+rVV10", "starting_structure": "a calculated one from the Alexandria database"}, "ground_state": {"method": "r²SCAN+rVV10", "program": "dft", "energy_above_hull_meV_per_atom": 49, "magnetic_order": "none"}, "notes_on_the_results": {"notes": ["By Löwdin's projections, Bi's p orbital along the axis of Vzz holds 0.99 electrons, and the two across it 1.27 each on average. These counts move charge from anions to cations, so they compare only between sites with like neighbours, and to about 0.03 electron. In our tests such counts followed large changes of a gradient, but not always those of about 10%.", "At Ba1, Ba2, Ga and P, a coarser mesh of k-points may change the gradient by up to a quarter, or by 0.04 × 10²¹ V/m² where it is small.", "Where the asymmetry is near 1, Vzz's sign and axis say little."]}, "run_times": {"this_property": ["r²SCAN+rVV10 single point with electric field gradients, 2 runs (10 atoms, 800 eV cutoff): 78 s (560 k-points) and 2.3 min (1,134 k-points) on 16 vCPUs (AMD EPYC).", "r²SCAN+rVV10 single point (10 atoms, 270 k-points): 16 s on 16 vCPUs (AMD EPYC).", "Together these used 61 vCPU-minutes."]}}